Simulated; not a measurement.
{"formula": "Fe5Al8", "space_group": "I-43m", "property": "surface energy and work function", "of": {"face": "(1 0 0)", "termination": "4 Al, with 2 Fe at 0.18 Å beneath it as cut"}, "method": {"name": "r²SCAN on a slab", "program": "dft", "known_error": "In our r²SCAN tests on four faces of Fe and Ni, work functions were 0.25 to 1.0 eV too low, and Fe's mean surface energy matched measurement; other magnets' are untested."}, "notes": ["The slab was started in the crystal's magnetic order, and no other was tried at the face.", "The surface stress is rough: in our test on one face of a metal, it went from 0.8 to 1.9 N/m with the mesh and the thickness.", "The moments are sizes, for each element's outermost atoms, however deep those lie. Each is within a sphere whose radius is about 0.4 of its atom's shortest bond, so a change in that bond at the face changes the value by that alone.", "The cut breaks 30.9 Fe–Al (2.54 to 2.79 Å), 20.6 Al–Al (2.62 to 2.63 Å) and 5.2 Fe–Fe (2.69 Å) bonds per nm², for the two new faces together.", "The slab is bare and stoichiometric. A learned potential (PET-OMat) chose its cut and starting positions, from which r²SCAN relaxed it. A reconstruction may have been missed, and no other thickness was tried.", "The remaining notes are on the crystal's structure and ground state.", "r²SCAN puts the magnetic metals Cr, Fe and Co too low in energy beside many of their compounds, so one that has been made can seem unstable, most of all where that element is among its competing phases.", "r²SCAN can give a metal moments that are too large, or that the real one lacks, and can choose the wrong order."], "structure": {"cell": {"a": 8.81}, "sites": [["Fe", "8c", 0.1687, 0.1687, 0.1687], ["Fe", "12e", 0.3592, 0, 0], ["Al", "8c", 0.3945, 0.3945, 0.3945], ["Al", "24g", 0.1893, 0.1893, 0.4619]], "relaxed_in": "r²SCAN", "starting_structure": "a calculated one from the Materials Project", "slab": {"atoms": 104, "thickness_A": 17.6, "surface_cell": {"a": 8.81, "b": 8.81, "gamma": 90.0}}}, "values": {"surface_energy_J_per_m2": 1.64, "work_function_eV": 4.06, "tensile_surface_stress_averaged_over_directions_N_per_m": 1.7, "outer_atoms_move_out_from_slab_middle_A": {"Al": -0.09}, "moment_within_spheres_of_topmost_atoms_μB": {"Fe": 2.54}, "their_moment_within_spheres_in_the_crystal_μB": {"Fe": 2.0}}, "ground_state": {"method": "r²SCAN", "program": "dft", "energy_above_hull_meV_per_atom": 43, "magnetic_order": "antiferromagnetic"}, "notes_on_the_results": {"notes": ["Another cut of this face gives 1.7 J/m²."]}, "run_times": {"this_property": ["The learned potential PET-OMat, first guess at the structure, which DFT may not use (52 atoms): 8 s on 4 vCPUs (Intel Xeon).", "The learned potential PET-OMat, screening and relaxations of candidate slabs, 6 runs: from 8 s (at most 96 atoms) to 4.1 min (at most 175 atoms, 4 faces) on 16 vCPUs (AMD EPYC), summing to 9.3 min.", "r²SCAN relaxation in a fixed cell, 3 runs (104 atoms, spin-polarised, cell with vacuum): from 39 min (15 k-points, 5 steps) to 1.9 h (25 k-points, 6 steps) on 16 vCPUs (AMD EPYC), summing to 3.8 h.", "r²SCAN relaxation in a fixed cell, 2 runs (156 atoms, 9 k-points, spin-polarised, cell with vacuum): 92 min (7 steps) and 3.3 h (13 steps) on 32 vCPUs (AMD EPYC).", "r²SCAN single point, 6 runs (spin-polarised): from 9.1 min (52 atoms, 380 k-points) to 3.5 h (156 atoms, 20 k-points, cell with vacuum) on 32 vCPUs (AMD EPYC), summing to 6.7 h.", "r²SCAN single point, 2 runs (52 atoms, spin-polarised): 4.2 min (392 k-points) and 33 min (385 k-points) on 16 vCPUs (AMD EPYC).", "Together these used 444 vCPU-hours.", "These runs were for 5 cuts of its faces together."]}}